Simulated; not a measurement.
{"formula": "Ag6SiO4(SO4)", "space_group": "I4_1/amd", "property": "vacancy", "of": {"defect": "O vacancy", "site": ["O", "16h", 0, 0.0749, 0.4224], "charge": 0}, "method": {"name": "r²SCAN supercell, relaxed in a fixed cell", "program": "dft", "known_error": "In 25 pure metals the vacancy's energy was 0.3 eV from the measured one on average and up to 1.1 eV off, and O's in twelve oxides 0.8 eV and up to 1.9; no alloy or metallic compound was checked, and of magnetic compounds only two oxides, whose O vacancies were 0.3 and 0.9 eV too high."}, "notes": ["It is in a supercell of 64 atoms that repeats every 9.8 Å.", "In the compound the chemical potential of O is at most its element's, and wherever it is lower, the vacancy costs less by as much.", "Only the neutral defect was calculated, though in a crystal with a gap a charged one may cost less.", "An element's sites are numbered in the order in which the structure lists them.", "The remaining notes are on the crystal's structure and ground state.", "r²SCAN puts Cu's and Ag's filled d levels too high, so such a compound's gap is typically 0.8 to 1.5 eV too narrow, and can close."], "values": {"formation_energy_with_its_atom_put_in_its_element_eV": 2.59, "the_same_with_no_atom_moved_eV": 2.97, "element_as": "O₂ molecules", "change_of_net_moment_muB": 0.0}, "structure": {"origin_choice": 2, "cell": {"a": 6.934, "c": 18.055}, "sites": [["Ag", "8e", 0, 0.25, 0.1095], ["Ag", "16f", 0.2067, 0, 0], ["Si", "4a", 0, 0.75, 0.125], ["S", "4b", 0, 0.25, 0.375], ["O", "16h", 0, 0.0543, 0.8237], ["O", "16h", 0, 0.0749, 0.4224]], "relaxed_in": "r²SCAN", "starting_structure": "a measured one from the Crystallography Open Database"}, "ground_state": {"method": "r²SCAN", "program": "dft", "energy_above_hull_meV_per_atom": 0, "magnetic_order": "none"}, "notes_on_the_results": {"notes": ["Of the sites that DFT relaxed, the cheapest is O2.", "Relaxing moves the nearest atom, S, by 0.40 Å inwards. The distances that shorten by 0.4 Å or more, to under 3.6 Å, are 1 Ag–S from 3.48 to 2.60 Å, 2 Ag–O from 3.85 to 2.75 Å, 1 Ag–O from 4.12 to 3.39 Å, 1 Ag–O from 4.82 to 3.44 Å, 2 O–O from 3.66 to 3.07 Å and 1 O–O from 4.46 to 3.08 Å. One further O atom moves by 1.4 Å.", "The crystal's gap in r²SCAN is 0.09 eV, and the vacancy leaves no level deep in it, and no free electrons or holes. Its filled levels lie in the valence band or near it, so any electrons that it frees lie that low, which doesn't rule out a deep donor.", "A learned potential (PET-OMat) gave DFT its first guesses. It also pushed the atoms around this vacancy to look for other minima, and the lowest that it reached in that way led DFT to the form that counts. Such a search can miss a still lower one. Also relaxed: O2 from its first guess, 0.04 eV higher (its largest move is S's 0.21 Å); O1, 0.53 eV higher (its largest move is Ag's 0.40 Å and its shortest new contact is Ag–Si at 2.70 Å)."]}, "run_times": {"this_property": ["The learned potential PET-OMat, relaxations of a supercell with a vacancy (63 atoms, 2 defect positions): 79 s on 16 vCPUs (Intel Xeon).", "r²SCAN relaxation in a fixed cell, 5 runs (16 k-points): from 63 s (63 atoms, 6 steps) to 74 s (63 atoms, 7 steps) on 16 vCPUs (AMD EPYC), summing to 5.6 min.", "r²SCAN single point, 13 runs: from 42 s (32 atoms, 360 k-points) to 4.8 min (63 atoms, 180 k-points) on 16 vCPUs (AMD EPYC), summing to 21 min.", "r²SCAN single point (32 atoms, 32 k-points): 12 s on 4 vCPUs (AMD EPYC).", "Together these used 7.3 vCPU-hours.", "Its runs, timed or not, include those on the perfect crystal, but not any shared ones behind its element's energy."]}}